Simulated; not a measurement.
{"formula": "Sc3Au2Zn2", "space_group": "Cmmm", "property": "relaxed structure and formation energy", "method": {"name": "r²SCAN", "program": "our DFT code", "known_error": "On alloys and other crystals with few anions or none in our tests, it missed measured formation enthalpies by 0.05 eV per atom and volumes by 1.5% on average. Its competing phases and elements may have used any of our builds. Put on one zero, their energies agreed within 0.13 meV per atom in nine of ten, but about one magnetic run in fifty ended in another state."}, "notes": ["A learned potential took the relaxation's first steps, and DFT finished it. No distortion of lower symmetry was looked for, except any that an order of spins or orbitals brings, so the crystal may be unstable against one.", "The values with spin–orbit coupling rest on a further run, with no atom moved. All the others leave it out. In our tests on six compounds, our DFT code and VASP differed by 0.01 eV per atom on average in the coupling's effect on the formation energy.", "The hull is built from a list of measured and predicted phases of these elements, in the same method. Most of those were relaxed by a learned potential and then loosely by DFT, which in a few left the potential's cell as it was.", "In our tests the cohesive energies of 22 transition metals missed by 0.4 eV per atom on average, and a compound carries its elements' errors in proportion.", "The states at the Fermi level are averaged over about 0.1 eV.", "A label such as Sc1 counts that element's sites, in the structure's order.", "The formation energy is relative to hcp Sc (ferromagnetic in r²SCAN, unlike the real metal; the moments lower that metal by about 40 meV per Sc atom), fcc Au and hcp Zn.", "Our list of phases has no other structure of this formula, so none was compared."], "values": {"formation_energy_eV_per_atom": -0.568, "energy_above_hull_meV_per_atom": 98, "cohesive_energy_eV_per_atom": 3.69, "band_gap_eV": 0.0, "states_at_fermi_level_per_eV_per_atom": 0.8, "unenhanced_sommerfeld_coefficient_mJ_per_K2_per_mol_of_atoms": 1.89, "density_g_per_cm3": 8.56, "volume_Å3_per_atom": 18.28, "magnetic_order": "none", "formation_energy_with_spin_orbit_eV_per_atom": -0.588, "band_gap_with_spin_orbit_eV": 0.0, "states_at_fermi_level_with_spin_orbit_per_eV_per_atom": 0.81, "dimensions_of_bonding": 3, "is_polar": false, "nearest_neighbours_Å": {"Zn–Zn": 2.41, "Au–Zn": 2.68, "Sc–Zn": 2.83, "Sc–Au": 3.0}, "neighbours": {"Sc1": "8 Au at 3.00 Å and 4 Sc (2 at 3.07 and 2 at 3.28 Å) [cuboctahedron]", "Sc2": "6 Zn (4 at 2.83 and 2 at 2.93 Å), 4 Au at 3.04 Å and 3 Sc (1 at 3.07 and 2 at 3.28 Å)", "Au": "1 Zn at 2.68 Å, 3 Au (1 at 3.00 and 2 at 3.28 Å) and 8 Sc (4 at 3.00 and 4 at 3.04 Å) [cuboctahedron]", "Zn": "2 Zn at 2.41 Å (114° apart), 1 Au at 2.68 Å and 6 Sc (4 at 2.83 and 2 at 2.93 Å)"}, "lowest_mixture_of_other_formulas": [{"formula": "ScAu", "space_group": "Cmcm", "share_of_atoms": 0.571, "formation_energy_eV_per_atom": -0.86, "structure_is_by_analogy": true}, {"formula": "ScZn2", "space_group": "P6/mmm", "share_of_atoms": 0.429, "formation_energy_eV_per_atom": -0.407, "structure_is_by_analogy": true}], "energy_above_that_mixture_meV_per_atom": 98}, "structure": {"cell": {"a": 4.039, "b": 19.349, "c": 3.275}, "sites": [["Sc", "2a", 0, 0, 0], ["Sc", "4i", 0, 0.1585, 0], ["Au", "4j", 0, 0.4224, 0.5], ["Zn", "4j", 0, 0.284, 0.5]], "relaxed_in": "r²SCAN", "before_relaxation": {"source": "a calculated one from the Alexandria database", "space_group": "Cmmm", "cell": {"a": 4.013, "b": 19.708, "c": 3.323}, "sites": [["Sc", "2a", 0, 0, 0], ["Sc", "4i", 0, 0.158, 0], ["Au", "4j", 0, 0.4224, 0.5], ["Zn", "4j", 0, 0.2844, 0.5]]}}, "notes_on_the_results": {"notes": ["The ScAu in the mixture lies 5 meV per atom below a measured form, which is in space group Pm-3m (COD 1510291).", "No lower state came from starting with parallel or opposed spins."]}, "run_times": {"relaxation_and_ground_state": ["The learned potential PET-MAD, first guess at the structure, which DFT may not use (7 atoms): 9 s on 4 vCPUs (AMD EPYC).", "Our DFT code, r²SCAN single point, 13 runs: from 11 s (7 atoms, 297 k-points, light settings) to 41 s (14 atoms, 120 k-points, spin-polarised, light settings) on 4 vCPUs (Intel Xeon), summing to 5.5 min.", "Our DFT code, r²SCAN single point, 4 runs (14 atoms, 120 k-points, spin-polarised, light settings): 11 to 21 s each on 16 vCPUs (Intel Xeon), summing to 63 s.", "Our DFT code, r²SCAN relaxation (7 atoms, 280 k-points, 6 steps): 29 s on 4 vCPUs (Intel Xeon).", "Our DFT code, r²SCAN relaxation (7 atoms, 720 k-points, 5 steps): 22 s on 16 vCPUs (Intel Xeon).", "Our DFT code, r²SCAN single point with band energies (7 atoms, 320 k-points, bands at 292 k-points): 9 s on 16 vCPUs (Intel Xeon).", "Our DFT code, r²SCAN single point with density of states (7 atoms, 243 k-points, 1,944-point k-mesh for the density of states): 10 s on 16 vCPUs (Intel Xeon).", "Our DFT code, r²SCAN+SOC single point with density of states (7 atoms, 243 k-points, 1,944-point k-mesh for the density of states): 43 s on 16 vCPUs (Intel Xeon).", "Together these used 64 vCPU-minutes."]}}